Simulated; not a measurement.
{"formula": "Zr2V3Ru", "space_group": "P6_3/mmc", "property": "surface energy and work function", "of": {"face": "(1 0 -1 0)", "termination": "Zr2V, with 2 V at 0.76 Å beneath it as cut"}, "method": {"name": "r²SCAN on a slab", "program": "dft"}, "notes": ["The cut breaks 27.8 Zr–V (2.95 to 3.07 Å), 9.3 V–V (2.61 Å), 9.3 Zr–Ru (3.09 Å) and 9.3 Zr–Zr (3.20 Å) bonds per nm², for the two new faces together.", "The slab is bare and stoichiometric. A learned potential (PET-OMat) chose its cut and starting positions, from which r²SCAN relaxed it.", "The remaining notes are on the crystal's structure and ground state.", "A real form can lie above another if it is made at high pressure or temperature. DFT can also misrank two forms, as r²SCAN puts rutile above anatase, and hcp Co above bcc."], "caution": "Some of these results are doubtful; see the notes after them.", "values": {"surface_energy_J_per_m2": null, "work_function_eV": null}, "structure": {"cell": {"a": 5.286, "c": 8.177}, "sites": [["Zr", "4f", "1/3", "2/3", 0.0597], ["V", "6h", 0.8314, 0.6628, 0.25], ["Ru", "2a", 0, 0, 0]], "relaxed_in": "r²SCAN", "starting_structure": "a calculated one from the Materials Project", "slab": {"atoms": 36, "thickness_A": 13.7, "surface_cell": {"a": 5.29, "b": 8.18, "gamma": 90.0}}}, "ground_state": {"method": "r²SCAN", "program": "dft", "energy_above_hull_meV_per_atom": 11, "magnetic_order": "antiferromagnetic", "kind_of_order_is_decided_in_this_method": false}, "notes_on_the_results": {"notes": ["The slab, or the cell that it's set against, may not have kept the crystal's state of spins and orbitals. So its figures are unreliable, and none is given as a value.", "The remaining notes are on the crystal's structure and ground state.", "The crystal lies 11 meV per atom above another structure of this formula, one built by analogy with a form of Zr₂V₃Fe, in space group R-3m.", "The magnetic order is undecided, since the lowest states are too close to rank with confidence. DFT often gives a metal weak moments that the real one lacks, so this one's may not be real."], "on_the_method": {"known_error": "None applies, since it gives no value."}}, "run_times": {"this_property": ["The learned potential PET-OMat, first guess at the structure, which DFT may not use (12 atoms): 10 s on 4 vCPUs (Intel Xeon).", "The learned potential PET-OMat, screening and relaxations of candidate slabs, 3 runs (at most 96 atoms): from 51 s (1 face) to 3.3 min (12 faces) on 16 vCPUs (AMD EPYC), summing to 5.5 min.", "r²SCAN relaxation in a fixed cell, 6 runs (spin-polarised, cell with vacuum): from 2.9 min (36 atoms, 35 k-points, 6 steps) to 13 min (48 atoms, 28 k-points, 16 steps) on 16 vCPUs (AMD EPYC), summing to 43 min.", "r²SCAN single point, 11 runs (spin-polarised): from 51 s (12 atoms, 968 k-points) to 15 min (24 atoms, 528 k-points) on 16 vCPUs (AMD EPYC), summing to 61 min.", "Together these used 29 vCPU-hours.", "These runs were for 6 cuts of its faces together."]}}